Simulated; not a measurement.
{"fragment": "CH3CH(CH3)NCCH2", "formula": "C5H9N", "face": "CoSi₂(111)", "about": "Part of a network of reactions for the thermal atomic layer deposition of CoSi2 on itself. The slab was cut from the crystal at rev-vdW-DF2's lattice (a = 5.349 Å), and is 10.7 Å thick, with its lowest 50% of atoms held and Si outermost. In rev-vdW-DF2 it had the lowest surface energy of 18 endings of 9 low-index faces that aren't polar, each in its smallest cell, at chemical potentials midway between those of the film's equilibria with its two neighbouring solids. In rev-vdW-DF2's tests of this slab with Cl, CO and an adatom, a finer k-mesh than the energies' moved an energy of adsorption by up to 0.02 eV (1.6%), a wider cell (where the site was the same) by 0.01 eV (1.2%), and more held layers by 0.09 eV (7.5%), where the percentages are of those energies' mean size.", "method": "Plane-wave PAW DFT. rev-vdW-DF2 made the structures and vibrations, from starts that learned potentials proposed, and r²SCAN+rVV10, optB88-vdW and RPBE are single points on those structures. optB88-vdW is close kin to rev-vdW-DF2, so their agreement shows little, and RPBE has no dispersion, so it binds large fragments too weakly. A star marks what is adsorbed. Each fragment is alone in its cell on a clean face, where a film that grows is crowded and rough. Energies are electronic, with no zero-point energy unless they say so. The slab is Co36Si72, with its lowest 54 atoms held, in a cell of 1.12 nm² by 30 Å, with a dipole correction. Its k-mesh is 2×2 shifted for structures and 3×3 shifted for energies, which are extrapolated from a Gaussian smearing of 0.2 eV. Each energy had a search for lower electronic states. rev-vdW-DF2's also tested for a magnet, and the other methods have spin only where it found one. Free molecules and solids were relaxed in rev-vdW-DF2 too, in cells and meshes of their own, and each method has one cutoff for them and the slab. Atoms count as bonded within 1.22 times the sum of their covalent radii plus 0.1 Å, and hollows of different stacking aren't told apart. Wavenumbers are with the slab held still, so by the reduced mass the stretch of a bond to one of its atoms is too low, by up to about half where that atom is much the lighter.", "search": "The learned potential PET-MAD relaxed 112 starts, which were made by docking it at random sites. It then tried 96 changes to the lowest. Another learned potential relaxed 144 more starts. DFT relaxed 3 of the proposed structures.", "known_errors": ["Against 9 binding energies of H, O and small molecules on Ru, Rh and Ir, derived from measurements, the mean absolute error was 0.33 eV (29% of the mean size) in rev-vdW-DF2, 0.49 (43%) in r²SCAN+rVV10, 0.33 (29%) in optB88-vdW and 0.29 (25%) in RPBE. In rev-vdW-DF2, all of them were too strong. RPBE's error is mostly that of NH₃ and two alkanes, which it binds too weakly or not at all. In rev-vdW-DF2, 7 differences between them of over 0.2 eV (0.61 on average) were 25% off, and 100% had the right sign. So rev-vdW-DF2 missed our pass mark (0.2 eV and 25%, with differences under 50% off and 85% right in sign). Trends between faces are barely tested. No measured case had a halogen, a precursor or a large ligand, or was on Mo or a compound.", "A random 75 early fragments were searched again, about three times as hard and from another seed. In rev-vdW-DF2 that found a state over 0.1 eV lower (3% of a mean formation energy) in 6 of them, by at most 0.8 eV. The larger ones among them had had about 50 to 65 starts on PET-MAD, where later ones have 112."], "adsorption_energy_eV": {"reaction": "CH3CH(CH3)NCCH2(g) → CH3CH(CH3)NCCH2*", "rev-vdW-DF2": -2.45, "r²SCAN+rVV10": -2.84, "optB88-vdW": -2.4, "RPBE": -1.19, "range": "1.65 eV, 74% of their mean size (0.44 eV without RPBE)", "signs": "agree"}, "formation_energy_eV": {"reaction": "5 CH4(g) + NH3(g) → CH3CH(CH3)NCCH2* + 7 H2(g)", "rev-vdW-DF2": 3.71, "r²SCAN+rVV10": 4.06, "optB88-vdW": 3.68, "RPBE": 5.59, "range": "1.91 eV, 45% of their mean size (0.38 eV without RPBE)", "signs": "agree"}, "desorption": {"about": "Whole, by detailed balance with an ideal gas, assuming that every collision sticks with no barrier, on 15 sites a nm². It may react sooner. The adsorbate's atoms vibrate harmonically on a rigid slab, with imaginary modes and those under 50 cm⁻¹ raised to that, which understates the entropy of what is loosely bound.", "°C": [200, 300, 400], "rev-vdW-DF2_zero_point_change_on_adsorbing_eV": 0.08, "free_energy_of_adsorption_at_10_Pa_eV": {"rev-vdW-DF2": [-0.92, -0.62, -0.31], "r²SCAN+rVV10": [-1.31, -1.0, -0.7], "optB88-vdW": [-0.88, -0.57, -0.26], "RPBE": [0.34, 0.65, 0.95]}, "log10_rate_constant_per_s": {"rev-vdW-DF2": [-5.9, -1.5, 1.5], "r²SCAN+rVV10": [-10.0, -4.9, -1.3], "optB88-vdW": [-5.4, -1.1, 1.9], "RPBE": [7.6, 9.6, 11.0], "range": [17.6, 14.5, 12.3], "range_without_RPBE": [4.6, 3.8, 3.2]}}, "in_rev-vdW-DF2": {"bonded": "C to 1 Si; C to 1 Co and 2 Si; N to 1 Si", "bonds_to_the_slab_Å": {"C1–Si(s)": [2.0], "C4–Co(s)": [1.91], "C4–Si(s)": [2.39, 2.39], "N5–Si(s)": [1.83]}, "own_bonds_Å": {"C1–C4": 1.47, "C4–N5": 1.33, "N5–C6": 1.48, "C6–C8": 1.53, "C6–C12": 1.53}, "bader_charge_e": -1.14, "bader_charges_e": {"C1": -0.52, "C4": 0.31, "N5": -1.42, "C6": 0.34, "C8": 0.02, "C12": 0.02}, "work_function_eV": {"clean": 5.15, "with_it": 4.19}, "d_band_centre_of_the_bonded_atoms_when_clean_eV": -1.26, "largest_move_of_a_slab_atom_Å": 0.12, "wavenumbers_cm-1": "35 82 91 155 171 210 233 260 324 384 403 420 472 555 673 716 837 903 907 929 949 1009 1080 1107 1138 1159 1299 1319 1350 1370 1374 1425 1428 1429 1443 1450 2923 2936 2939 2955 3004 3009 3013 3025 3026", "poses_and_their_eV_above_it_on_the_structures_mesh": [["C to 1 Si; C to 1 Co and 2 Si; N to 1 Si", 0.0], ["C to 1 Si; C to 1 Co and 2 Si; N to 1 Si", 0.03]], "structure_Å": "C1 0.00 0.00 1.88; H2 0.60 0.23 2.77; H3 -0.58 -0.93 2.00; C4 -0.75 1.08 1.24; N5 -0.84 2.34 1.66; C6 -0.58 2.83 3.03; H7 -0.77 1.98 3.70; C8 0.87 3.29 3.20; H9 1.08 4.16 2.56; H10 1.58 2.49 2.93; H11 1.05 3.58 4.25; C12 -1.57 3.95 3.34; H13 -2.61 3.61 3.22; H14 -1.41 4.80 2.66; H15 -1.43 4.31 4.37; Si(s) 0.84 -0.29 0.10; Co(s) -1.12 0.84 -0.62; Si(s) -1.11 3.12 0.03"}, "run_times": ["a search for a fragment's poses with the learned potential PET-MAD (123 atoms): 1,826 s on 16 vCPUs (Intel Xeon).", "relaxations with a learned potential, and not DFT (123 atoms): 27 s on one shared H100.", "rev-vdW-DF2 relaxation of a slab, 4 runs (108 to 123 atoms): 32 to 347 s each on 16 vCPUs (AMD EPYC, Intel Xeon).", "rev-vdW-DF2 single point on a slab, with a search for lower electronic states, 3 runs (108 to 123 atoms): 27 to 418 s each on 16 vCPUs (AMD EPYC).", "r²SCAN+rVV10 single point on a slab, with a search for lower electronic states, 2 runs (108 to 123 atoms): 159 to 167 s each on 16 vCPUs (AMD EPYC).", "optB88-vdW single point on a slab, with a search for lower electronic states, 2 runs (108 to 123 atoms): 43 to 66 s each on 16 vCPUs (AMD EPYC).", "RPBE single point on a slab, with a search for lower electronic states, 2 runs (108 to 123 atoms): 38 to 56 s each on 16 vCPUs (AMD EPYC).", "rev-vdW-DF2 force constants of an adsorbate by finite differences in the DFT code, 3 runs (123 atoms): 563 to 1,897 s each on 16 vCPUs (Intel Xeon)."]}